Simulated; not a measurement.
{"formula": "MnB2", "space_group": "P6/mmm", "property": "sound speeds, the Debye temperature, and rough estimates of the thermal conductivity", "method": {"name": "Christoffel's equation for sound, starting from the crystal as relaxed in revPBE", "program": "dft", "run_in": "revPBE", "by_quantity": ["Debye temperature, longitudinal speed of sound, transverse speed of sound: revPBE, from the elastic constants"], "in_general": "The elastic constants, from strained cells in the ground state's own method, give the speeds and the Debye temperature. Cahill's model gives the conductivity of a glass, and Slack's formula a rough one for the crystal, with no scattering calculated and the anharmonicity guessed from Poisson's ratio. In our test on 51 measured crystals, with r²SCAN's elastic constants, Slack's was typically off by a factor of 2.6, either way. The ground state's own program gives the stresses. Our own scripts fit the elastic constants to them, and apply the published formulas."}, "values": {"longitudinal_sound_speed_of_a_polycrystal_in_km/s": 8.95, "shear_sound_speed_of_a_polycrystal_in_km/s": 5.45, "Debye_mean_of_the_sound_speeds_in_km/s": 5.94, "highest_sound_speed_in_any_direction_in_km/s": 10.08, "lowest_sound_speed_in_any_direction_in_km/s": 4.82, "acoustic_impedance_of_a_polycrystal_in_MRayl": 48.6, "Debye_temperature_from_the_elastic_constants_in_K": 892, "least_lattice_thermal_conductivity_at_300_K_by_Cahill's_model_in_W/(m_K)": 1.81, "lattice_thermal_conductivity_at_300_K_by_Slack's_formula_in_W/(m_K)": null}, "structure": {"cell": {"a": 3.013, "c": 2.976}, "sites": [["Mn", "1a", 0, 0, 0], ["B", "2d", "1/3", "2/3", 0.5]], "relaxed_in": "revPBE", "starting_structure": "a measured one from the Crystallography Open Database"}, "notes_on_the_results": {"notes": ["Sound, from the elastic constants by the DFT code's revPBE: in a polycrystal 8.95 km/s lengthwise and 5.45 in shear, from a bulk modulus of 220 GPa, a shear modulus of 161 GPa and a density of 5.43 g/cm³. Its acoustic impedance is 48.6 MRayl.", "The three waves' speeds in km/s are 10.08, 6.31 and 4.82 along a; 7.62, 4.82 and 4.82 along c. Over all directions they range from 4.82 to 10.08.", "Debye temperature: 892 K, from a mean speed of 5.94 km/s, which is over the single crystal's directions and weights the slowest waves most.", "Cahill's model gives 1.81 W/(m K) at 300 K for the conductivity that its lattice would have as a glass, which is roughly the least that it could have.", "In revPBE it is a metal, whose electrons carry and scatter heat, so Slack's estimate is left out."]}, "run_times": {"this_calculation": ["revPBE relaxation in a fixed cell for the elastic constants, 5 runs (6 atoms, 5,808 k-points, spin-polarised): from 9 s (1 step) to 80 s (3 steps) on 16 vCPUs, summing to 3.2 min."]}}